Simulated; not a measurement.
{"formula": "NiCuZn5", "space_group": "P4/mmm", "property": "electric field gradients and quadrupole couplings", "method": {"name": "r²SCAN", "program": "our DFT code", "known_error": "In our tests on 74 crystals, 83 quadrupole couplings of various elements lay typically 10% from the measured ones, and within 25% four times in five, though small ones can be far off."}, "notes": ["The gradients are for atoms at rest. Vzz is the tensor's principal value of largest size. A coupling is the size of eQVzz/h, for the isotope's tabulated quadrupole moment Q (Stone, IAEA, INDC(NDS)-0833, 2021). A site's number counts its element's sites in the structure's order.", "The gradient at Ni is less sure than the known error says. In our repeats of gradients over 0.3 × 10²¹ V/m² that passed our other checks, our DFT code's and VASP's sizes differed by over a quarter at 17 of 48 sites of Ni and 12 of 44 of Ir, against 4% of all others."], "caution": "Some of these results are doubtful; see the notes after them.", "structure": {"cell": {"a": 4.128, "c": 5.659}, "sites": [["Ni", "1a", 0, 0, 0], ["Cu", "1d", 0.5, 0.5, 0.5], ["Zn", "1b", 0, 0, 0.5], ["Zn", "4i", 0, 0.5, 0.2261]], "relaxed_in": "r²SCAN", "starting_structure": "a calculated one from the Alexandria database"}, "values": {"sites": {"Ni": {"Vzz_1e21_V_per_m2": 1.32, "asymmetry": 0.0, "isotope": "61Ni", "quadrupole_coupling_size_MHz": 5.16, "highest_NQR_line_MHz": 2.58}, "Cu": {"Vzz_1e21_V_per_m2": 1.13, "asymmetry": 0.0, "Vzz_axis": "along c", "isotope": "63Cu", "quadrupole_coupling_size_MHz": 6.01, "highest_NQR_line_MHz": 3.01}, "Zn1": {"Vzz_1e21_V_per_m2": -1.42, "asymmetry": 0.0, "isotope": "67Zn", "quadrupole_coupling_size_MHz": 4.19, "highest_NQR_line_MHz": 1.26}, "Zn2": {"Vzz_1e21_V_per_m2": 3.88, "asymmetry": 0.54, "isotope": "67Zn", "quadrupole_coupling_size_MHz": 11.4, "highest_NQR_line_MHz": 3.27}}}, "ground_state": {"method": "r²SCAN", "program": "our DFT code", "energy_above_hull_meV_per_atom": 111, "magnetic_order": "none"}, "notes_on_the_results": {"notes": ["At Cu, a coarser mesh of k-points changes the gradient by 6%.", "By Löwdin's projections, Cu's d orbitals hold 9.84 electrons, and dxy + dx²−y² − (dxz + dyz)/2 − dz² is −0.01, with z along the axis of Vzz. These counts move charge from anions to cations, so they compare only between sites with like neighbours, and to about 0.03 electron. A positive imbalance makes Vzz more positive, but uneven p orbitals, which aren't counted, often outweigh it.", "At Ni, Zn1 and Zn2, a coarser mesh of k-points may change the gradient by up to a quarter, or by 0.04 × 10²¹ V/m² where it is small."]}, "run_times": {"this_property": ["Our DFT code, r²SCAN single point with electric field gradients (7 atoms, 3,920 k-points): 20 s on 16 vCPUs (Intel Xeon).", "Our DFT code, r²SCAN single point with electric field gradients (7 atoms, 1,936 k-points): 29 s on 4 vCPUs (AMD EPYC).", "Our DFT code, r²SCAN single point (7 atoms, 864 k-points): 19 s on 4 vCPUs (AMD EPYC).", "Together these used 8.5 vCPU-minutes."]}}